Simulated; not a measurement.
{"formula": "BaAg2SnSe2S2", "space_group": "C2", "property": "dielectric response", "method": {"name": "r²SCAN perturbation theory for the field, and r²SCAN+rVV10 finite displacements for the vibrations, at 0 K", "program": "dft", "known_error": "In our tests against measurements, in r²SCAN, electronic permittivities over 5, in transition metals' compounds, were typically 16% too high (12 crystals), and static ones under 20 in those compounds were 13% off (10, mostly measured at room temperature)."}, "notes": ["In our tests on crystals that have gaps under 1.5 eV and no Pb or Bi, the electronic permittivity was up to 40% off.", "The indices and the reflectance, at normal incidence, hold well below the gap and above the vibrations, and the polarisability is by Clausius and Mossotti's relation. A single permittivity is a mean over directions, and the single index and the reflectance follow from the mean electronic permittivity. The principal indices are listed lowest first, and the birefringence is their spread.", "Tensors have x along a and y in the plane of a and b, and a Born tensor is that of the atom at its site's listed position, with a row for each direction of the field. An element's sites are numbered in the structure's order.", "The listed frequencies are harmonic, at Γ and transverse, with each degenerate set given once. Stability away from Γ wasn't calculated.", "The static permittivity is for a cell that keeps its shape, so it leaves out any part from a piezoelectric strain.", "The values leave out spin–orbit coupling.", "The remaining notes are on the crystal's structure and ground state.", "r²SCAN+rVV10 puts Cu's and Ag's filled d levels too high, so such a compound's gap is typically 0.6 to 1.1 eV too narrow, and can close."], "caution": "Some of these results are doubtful; see the notes after them.", "values": {"static_permittivity": 12.9, "electronic_permittivity": 6.64, "ionic_permittivity": 6.29, "refractive_index": 2.58, "principal_refractive_indices": [2.433, 2.595, 2.696], "birefringence": 0.263, "reflectance_below_the_gap": 0.194, "electronic_polarisability_Å3_per_formula_unit": 32.7, "static_permittivity_tensor": [[13.0, 0, 2.0], [0, 10.2, 0], [2.0, 0, 15.5]], "electronic_permittivity_tensor": [[6.91, 0, -0.25], [0, 5.92, 0], [-0.25, 0, 7.09]], "born_charges_e": [{"site": "Ag1", "mean": 0.96, "tensor": [[1.11, 0, 0.14], [0, 0.42, 0], [-0.07, 0, 1.35]]}, {"site": "Ag2", "mean": 1.13, "tensor": [[1.42, 0, -0.14], [0, 0.77, 0], [-0.03, 0, 1.2]]}, {"site": "Ba", "mean": 2.82, "tensor": [[2.69, 0, 0.31], [0, 3.0, 0], [0.27, 0, 2.76]]}, {"site": "Sn", "mean": 3.04, "tensor": [[2.81, 0, -0.32], [0, 3.19, 0], [-0.38, 0, 3.12]]}, {"site": "Se", "mean": -1.84, "tensor": [[-1.43, 0.08, 0.12], [0.16, -1.69, 0.04], [-0.03, 0.09, -2.38]]}, {"site": "S", "mean": -2.14, "tensor": [[-2.58, -0.29, -0.12], [-0.24, -2.0, -0.23], [0.13, -0.12, -1.84]]}], "infrared_active_frequencies_cm-1": [32, 45, 48, 54, 65, 71, 77, 93, 107, 114, 118, 144, 152, 170, 200, 206, 218, 227, 250, 337, 346], "permittivity_that_each_adds": [1.21, 0.28, 0.13, 0.14, 0.01, 1.12, 0.12, 0.31, 0.03, 0.51, 0.24, 0.46, 0.04, 0.53, 0.04, 0.15, 0.07, 0.58, 0.0, 0.1, 0.24], "other_optical_frequencies_cm-1": [], "highest_polar_longitudinal_frequency_cm-1": 365}, "structure": {"cell": {"a": 9.968, "b": 8.215, "c": 7.001, "beta": 132.87}, "sites": [["Ag", "2a", 0, 0, 0], ["Ag", "2a", 0, 0.3648, 0], ["Ba", "2b", 0, 0.6959, 0.5], ["Sn", "2b", 0, 0.2025, 0.5], ["Se", "4c", 0.2031, 0.0254, 0.9035], ["S", "4c", 0.1897, 0.369, 0.4825]], "relaxed_in": "r²SCAN+rVV10", "starting_structure": "a calculated one from the Open Quantum Materials Database"}, "ground_state": {"method": "r²SCAN+rVV10", "program": "dft", "energy_above_hull_meV_per_atom": 6, "magnetic_order": "none"}, "notes_on_the_results": {"notes": ["The least direct gap is only 0.94 eV in r²SCAN+rVV10, whose gaps are usually too narrow, so the electronic permittivity and the figures that grow with it may be too large. In our tests r²SCAN's ε∞ was 7% above measurement in GaAs, but 29% in Cu₂O, whose band edge has d states.", "Of the 6.29 that the ions add to the mean permittivity, 1.21 comes from the vibration at 32 cm⁻¹ (kinetic energy 79% Ag), 1.12 from that at 71 cm⁻¹ (41% Ag, 22% Sn and 21% Ba) and 0.58 from that at 227 cm⁻¹ (38% S, 25% Sn, 22% Se and 15% Ag). The polar vibrations' mean frequency, weighted by what each adds and taken over inverse squares, is 59 cm⁻¹.", "The lowest optical vibration's kinetic energy is 79% Ag, and the highest one's 79% S and 20% Sn."]}, "run_times": {"this_property": ["r²SCAN+rVV10 finite-difference Γ-point phonons with their ground state (8 atoms, 5×5×5 k-mesh): 3.4 min on 16 vCPUs (Intel Xeon).", "r²SCAN DFPT permittivity and Born charges with their ground state (8 atoms, 5×5×5 k-mesh, further k-points of its own for the field's response): 64 s on 16 vCPUs (Intel Xeon).", "Together these used 71 vCPU-minutes."]}}